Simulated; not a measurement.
{"formula": "SrTe2F11", "space_group": "Ibam", "property": "altermagnetism and spin splitting", "method": {"name": "r²SCAN", "program": "dft", "known_error": "Its classing of a given order agreed with a second analysis for all 137 antiferromagnets in our tests, so it is as sure as the calculated order and structure."}, "notes": ["The values leave out spin–orbit coupling.", "The remaining notes are on the crystal's structure and ground state.", "r²SCAN can choose the wrong magnetic order, or give one to a crystal that really has none."], "caution": "The crystal's structure or ground state is in some doubt; see the notes after the results.", "structure": {"cell": {"a": 8.895, "b": 10.086, "c": 10.804}, "sites": [["Sr", "4a", 0, 0, 0.25], ["Te", "8j", 0.1592, 0.3229, 0], ["F", "4d", 0.5, 0, 0], ["F", "8j", 0.1704, 0.7137, 0], ["F", "16k", 0.0944, 0.1955, 0.1319], ["F", "16k", 0.2239, 0.0789, 0.3749]], "relaxed_in": "r²SCAN", "starting_structure": "a calculated one from the Alexandria database"}, "values": {"is_altermagnet": false, "largest_spin_moment_within_a_sphere_μB": 0.27, "best_other_order_less_best_altermagnet_meV_per_magnetic_atom": -1.0}, "ground_state": {"method": "r²SCAN", "program": "dft", "energy_above_hull_meV_per_atom": 92, "magnetic_order": "antiferromagnetic"}, "notes_on_the_results": {"notes": ["In the calculated order, spins are opposed in all of the F1–F1 pairs at 5.40 Å and in none at 6.72 Å. An element's sites are numbered as they come in the structure. The real crystal's pattern can be another.", "It isn't an altermagnet, since a translation takes one spin's atoms to the other's, which makes the two spins' bands the same at every k-point. Of the orders that were searched, the best altermagnet lies 1 meV per magnetic atom higher. That compares the best order of each sort on the structure and k-points of the search's rougher runs, and so leaves out what each gains by relaxing.", "The remaining notes are on the crystal's structure and ground state.", "Where a spin is spread over several atoms, as here, the gap in r²SCAN was typically about half of HSE06's in our tests.", "By the formula's charges, its Te has a partly filled s shell, so in the real crystal those ions may split into two valences, and have no moments. In our tests the lowest forms of BaBiO₃, SrBiO₃ and BiO₂ had two Bi sites and no moments."]}}